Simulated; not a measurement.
{"formula": "Cu2CdSiS4", "space_group": "Pmn2_1", "property": "infrared spectrum", "method": {"name": "r²SCAN, from the harmonic vibrations at Γ and the Born charges", "program": "dft", "known_error": "In our tests of r²SCAN on 200 measured infrared and Raman lines of 41 crystals, half of the frequencies were within 1.6% and nine in ten within 7%, soft ones worst, but no intensity was compared with a measurement."}, "notes": ["By symmetry, the optical modes are 10A2, seen in Raman spectra alone; and 13A1 + 9B1 + 13B2, seen in both Raman and infrared spectra.", "The lines are at their harmonic, transverse frequencies. Stability away from Γ wasn't calculated. Only some are described one by one, mostly the strongest. Intensities are areas, averaged over directions and for a mole of the formula as it's written. A relative one has the largest as 100, and is null where symmetry forbids the line. Brackets give the direction of the field that is absorbed. Only the main shares of the kinetic energy are given. A line with no motion named may still stretch bonds.", "The remaining notes are on the crystal's structure and ground state.", "r²SCAN puts Cu's and Ag's filled d levels too high, so such a compound's gap is typically 0.6 to 1.1 eV too narrow, and can close."], "caution": "Some of these results are doubtful; see the notes after them.", "values": {"infrared_active_lines": 35, "strongest_line_cm-1": 487, "its_intensity_km_per_mol": 527, "total_intensity_km_per_mol": 2183, "highest_polar_longitudinal_frequency_cm-1": 537, "lines": [{"frequency_cm-1": 52, "symmetry": "A2", "relative_intensity": null, "raman_active": true, "kinetic_energy": "Cd 75%, S 18%"}, {"frequency_cm-1": 165, "symmetry": "B2 (∥ b)", "relative_intensity": 12, "raman_active": true, "kinetic_energy": "S 42%, Cu 34%, Si 18%", "motion": "stretches Cu–S"}, {"frequency_cm-1": 176, "symmetry": "B1 (∥ a)", "relative_intensity": 18, "raman_active": true, "kinetic_energy": "S 41%, Cu 26%, Si 18%"}, {"frequency_cm-1": 188, "symmetry": "A1 (∥ c)", "relative_intensity": 10, "raman_active": true, "kinetic_energy": "S 42%, Cu 30%, Si 20%", "motion": "stretches Cu–S"}, {"frequency_cm-1": 299, "symmetry": "B2 (∥ b)", "relative_intensity": 15, "raman_active": true, "kinetic_energy": "S 87%"}, {"frequency_cm-1": 487, "symmetry": "B1 (∥ a)", "relative_intensity": 100, "raman_active": true, "kinetic_energy": "Si 60%, S 40%", "motion": "stretches Si–S"}, {"frequency_cm-1": 488, "symmetry": "A1 (∥ c)", "relative_intensity": 84, "raman_active": true, "kinetic_energy": "Si 59%, S 41%", "motion": "stretches Si–S"}, {"frequency_cm-1": 497, "symmetry": "A1 (∥ c)", "relative_intensity": 21, "raman_active": true, "kinetic_energy": "Si 62%, S 38%", "motion": "stretches Si–S"}, {"frequency_cm-1": 503, "symmetry": "B2 (∥ b)", "relative_intensity": 33, "raman_active": true, "kinetic_energy": "Si 64%, S 36%", "motion": "stretches Si–S"}, {"frequency_cm-1": 518, "symmetry": "B2 (∥ b)", "relative_intensity": 55, "raman_active": true, "kinetic_energy": "Si 61%, S 39%", "motion": "stretches Si–S"}], "all_absorbing_lines_cm-1": [61, 62, 71, 77, 80, 85, 102, 107, 113, 115, 128, 165, 176, 183, 188, 211, 247, 253, 257, 272, 278, 284, 287, 298, 299, 301, 309, 312, 380, 385, 487, 488, 497, 503, 518], "their_relative_intensities": [2, 0, 0, 1, 0, 0, 1, 0, 0, 0, 0, 12, 18, 3, 10, 0, 3, 0, 6, 1, 8, 10, 3, 10, 15, 6, 6, 1, 3, 0, 100, 84, 21, 33, 55]}, "structure": {"cell": {"a": 7.61, "b": 6.439, "c": 6.241}, "sites": [["Cu", "4b", 0.2485, 0.1752, 0], ["Cd", "2a", 0, 0.3469, 0.4969], ["Si", "2a", 0, 0.6809, 0.9934], ["S", "2a", 0, 0.3589, 0.9041], ["S", "2a", 0, 0.7086, 0.3359], ["S", "4b", 0.2238, 0.8405, 0.8653]], "relaxed_in": "r²SCAN", "starting_structure": "a calculated one from the Materials Project"}, "ground_state": {"method": "r²SCAN", "program": "dft", "energy_above_hull_meV_per_atom": 0, "magnetic_order": "none"}, "notes_on_the_results": {"notes": ["The second strongest line, at 488 cm⁻¹, is 84% as strong as the strongest, so a small error could make them change places.", "The Born charges, as means over directions and each element's atoms, are 0.67 for Cu, 2.29 for Cd, 2.89 for Si and −1.63 for S."]}, "run_times": {"this_property": ["r²SCAN DFPT Γ-point phonons, permittivity and Born charges with their ground state (16 atoms, 72 k-points, 576-point k-mesh for the field's response in a reduced basis): 9.7 min on 16 vCPUs (AMD EPYC)."]}}